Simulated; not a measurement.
{"formula": "TeSe2", "space_group": "C2", "property": "piezoelectric response", "method": {"name": "r²SCAN+rVV10, from the Berry phases and stresses of strained cells, the Born charges and the vibrations at Γ, at 0 K, with the response to a field in r²SCAN", "program": "dft", "known_error": "In our tests of r²SCAN on three crystals like wurtzite, d₃₃ was 2 to 20% from the measured one, and a soft crystal's coefficients, or those whose electrons' and atoms' parts largely cancel, can be much further off."}, "notes": ["The coefficients are the independent ones of one domain, in Voigt's notation, with x along a and y in the plane of a and b. e is for a held strain, and d for a free crystal.", "The values leave out spin–orbit coupling.", "The remaining notes are on the crystal's structure and ground state.", "Without spin–orbit coupling, a narrow gap in r²SCAN+rVV10 of a compound of Sb, Te, Hg or Tl can be too wide as well as too narrow."], "values": {"largest_longitudinal_e_C_per_m2": 1.63, "largest_longitudinal_d_pC_per_N": 100.0, "largest_shear_d_pC_per_N": 153, "size_of_hydrostatic_d_pC_per_N": 27.9, "largest_longitudinal_g_mV_m_per_N": 285, "largest_thickness_coupling_k2_percent": 36.1, "largest_shear_thickness_coupling_k2_percent": 38.3, "largest_clamped_film_e31f_C_per_m2": 1.35, "largest_harvesting_figure_GPa": 9.3, "e_C_per_m2": {"e14": 0.02, "e16": 0.52, "e21": 0.42, "e22": -1.63, "e23": -0.37, "e25": 0.34, "e34": -0.22, "e36": 0.19}, "d_pC_per_N": {"d14": 37.9, "d16": 90.0, "d21": 70.5, "d22": -100.0, "d23": 1.6, "d25": -38.8, "d34": -0.6, "d36": 17.1}, "elastic_constants_GPa": {"C11": 23.7, "C12": 10.2, "C13": 24.0, "C22": 27.1, "C23": 20.9, "C33": 80.1, "C44": 28.9, "C55": 25.3, "C66": 10.8, "C15": 6.8, "C25": -8.4, "C35": 2.8, "C46": -12.0}}, "structure": {"cell": {"a": 7.6, "b": 4.257, "c": 5.345, "beta": 91.11}, "sites": [["Te", "2a", 0, 0, 0], ["Se", "4c", 0.1157, 0.6172, 0.6599]], "relaxed_in": "r²SCAN+rVV10", "starting_structure": "a calculated one from the Materials Project"}, "ground_state": {"method": "r²SCAN+rVV10", "program": "dft", "energy_above_hull_meV_per_atom": 0, "magnetic_order": "none"}, "notes_on_the_results": {"notes": ["The longitudinal e is largest in size along b, at −1.63 C/m². Of that, −0.53 comes from the electrons with the atoms held, and −1.10 from the atoms' shifts, to which the vibration at 112 cm⁻¹ (58% Se and 42% Te, by kinetic energy) gives −0.96.", "A plate's most nearly longitudinal thickness vibration has a coupling k² of up to 36.1%, with the plate's normal along b. Along it, the static permittivity with the cell held is 19.5, and the stiffness against stretching is 27 GPa. A shear thickness vibration's k² is up to 38.3%, with the normal along (x, y, z) = (−0.60, 0.78, 0.17). Its motion is along (x, y, z) = (0.80, 0.59, −0.15), with an e of 0.74 C/m² in size and a stiffness at zero field of 5.7 GPa. The static permittivity along that normal is 17.7.", "In a film that its substrate holds in the plane, the transverse coefficient e₃₁,f, which is the charge on its faces for a stretch in the plane, is up to 1.35 C/m² in size, with the film's normal along (x, y, z) = (−0.64, −0.64, 0.43). With that normal, e₃₁,f is +1.35 C/m² for a stretch along (x, y, z) = (−0.42, 0.76, 0.50), against −0.02 for one across that. Of the +1.35, +0.53 comes from the electrons with the atoms held, and +0.82 from the atoms' shifts, to which the vibration at 112 cm⁻¹ (58% Se and 42% Te, by kinetic energy) gives +0.73. The harvesting figure e₃₁,f²/ε is up to 9.3 GPa, with the normal along (x, y, z) = (−0.68, 0.61, 0.40), where e₃₁,f is 1.32 C/m² in size and the film's relative permittivity is 21.3.", "In size, the largest longitudinal d is 100 pC/N, along b. The largest voltage coefficient g of a plate with electrodes on its faces, which is d over the free crystal's permittivity, both along its normal, is 285 mV m/N, along b. The largest shear coefficient of any cut is 153 pC/N in size, with the field along (x, y, z) = (−0.52, 0.85, 0.11), and the shear in a plane that contains the field. The hydrostatic coefficient, which is the polarisation that an equal pressure on all sides gives, is 27.9 pC/N in size. For a field along the polar axis, in whichever sense gives the larger result, the least of the three principal strain coefficients is −75.6 pC/N."]}, "run_times": {"this_property": ["r²SCAN+rVV10 finite-difference Γ-point phonons with their ground state (3 atoms, 240 k-points): 23 s on 16 vCPUs (AMD EPYC).", "r²SCAN DFPT permittivity and Born charges with their ground state (3 atoms, 240 k-points, further k-points of its own for the field's response): 3.6 min on 4 vCPUs (AMD EPYC 7R43).", "r²SCAN+rVV10 single point with Berry-phase polarisation, 9 runs (3 atoms, 1,089 k-points): 37 s to 2.3 min each on 4 vCPUs, summing to 13 min.", "Together these used 71 vCPU-minutes."]}}